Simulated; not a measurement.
{"title": "Zn dissolved in CuAl₂", "series": ["Guests in CuAl₂, on the Al site", "Guests in CuAl₂, on the Cu site", "Zn in intermetallic compounds, on a host atom's site"], "method": "Plane-wave PAW DFT in our DFT code, in a neutral periodic cell of the ideal crystal, of fixed size, at 0 K, with no zero-point energy or spin–orbit coupling. The learned potential PET-MAD-S 1.6 proposed starting structures, and gives none of the values. r²SCAN relaxed them with quicker settings: a 2×2×2 k-mesh, a smearing of 0.2 eV, coarser grids, larger cores for a host's late metals, and plane waves that fade out around 390 eV. r²SCAN's energies are single points at those structures, on a 6×6×5 mesh (interpolated from a coarser one) with that cutoff at 450 eV and a search for lower electronic and magnetic states, and are extrapolated from a smearing of 0.1 eV to none. PBEsol, RPBE and optB86b-vdW gave single points on the coarse mesh, with spin only where r²SCAN has moments and with those structures stretched to each one's own lattice, and take r²SCAN's correction for the mesh.", "definitions": "A solution energy is that of putting one guest atom in the crystal, and is positive where that costs energy. The guest comes from hexagonal close-packed Zn. A removed host atom goes to a reservoir at either of two limits. Each is where the host meets that pure element (face-centred cubic Cu; face-centred cubic Al) or, if that comes first, where the other element's vacancies cost nothing. Each method has its own limits, which are named as in r²SCAN. These are outer bounds, which ignore antisites, the host's other compounds and any that the guest would form. A relaxation volume is by how much the defect would swell the crystal at a fixed shape (which the bulk modulus also assumes), from the cell's pressure. The strain energy is roughly what that swelling would take off the solution energy, and hasn't been taken off. A route's highest saddle includes the making of any vacancy, and so is its activation energy in equilibrium, along its easiest direction. Routes and sites that aren't listed aren't compared, and may be lower.", "known_errors": "These solution energies haven't been checked against measurements. In compounds, activation energies were on average 51% off the measured ones, and 9 of 10 were too high. That misses our mark for the values. In tests, a final mesh 1.6 times as dense moved 9 solution energies by 0.03 eV on average (0.9% of their size, and 0.06 eV at most). Cells of twice the size moved 15 solution energies by 0.05 eV on average (1.4% of their size, and 0.19 eV at most). VASP in our DFT code's place moved 9 solution energies by 0.01 eV on average (0.3% of their size, and 0.03 eV at most).", "host": {"name": "CuAl₂", "structure": "the θ phase", "space_group": "I4/mcm (140)", "r²SCAN lattice constants, Å": [6.001, 6.001, 4.801], "r²SCAN bulk modulus, GPa": 114, "supercell": "96 sites, at least 12 Å from their images", "formation energy, eV per atom": {"r²SCAN": -0.16, "PBEsol": -0.17, "RPBE": -0.15, "optB86b-vdW": -0.16}, "r²SCAN mean Bader charges, e": {"Cu": -2.1, "Al": 1.06}, "r²SCAN chemical potentials, in eV from the pure elements'": {"Cu-rich": {"Cu": 0.0, "Al": -0.24}, "Al-rich": {"Cu": -0.48, "Al": 0.0}}}, "sites": {"on the Cu site": {"solution energy, eV": {"against pure Cu": {"r²SCAN": 0.61, "PBEsol": 0.57, "RPBE": 0.56, "optB86b-vdW": 0.54}, "Cu-rich": {"r²SCAN": 0.61, "PBEsol": 0.57, "RPBE": 0.56, "optB86b-vdW": 0.54}, "Al-rich": {"r²SCAN": 0.13, "PBEsol": 0.05, "RPBE": 0.11, "optB86b-vdW": 0.06}}, "agreement": "r²SCAN, PBEsol, RPBE and optB86b-vdW put its value against pure Cu from 0.54 to 0.61 eV, a spread of 11% of r²SCAN's value.", "in r²SCAN": {"guest's nearest atoms' distances, Å": {"Cu": [2.38, 2.38], "Al": [2.62, 2.62, 2.62, 2.62, 2.63, 2.63, 2.63, 2.63]}, "guest's Bader charge, e": -1.5, "guest's Bader volume, Å³": 19.8, "guest's moment, μB": 0.0, "relaxation volume, Å³": 4.2, "those distances in the perfect crystal, Å": {"Cu": [2.4, 2.4], "Al": [2.56, 2.56, 2.56, 2.56, 2.56, 2.56, 2.56, 2.56]}, "guest's distance from the site, Å": 0.0, "largest move of a host atom, Å": 0.07, "strain energy of the fixed cell, eV": 0.0, "atoms around the guest (x y z from it, Å)": "Cu 0.00 0.00 -2.38; Cu 0.00 0.00 2.38; Al -0.97 -2.10 -1.23; Al 0.97 2.10 -1.23; Al -2.10 -0.97 1.23; Al 2.10 0.97 1.23; Al 2.11 -0.97 -1.23; Al 0.97 -2.11 1.23; Al -2.11 0.97 -1.23; Al -0.97 2.11 1.23"}}, "on the Al site": {"solution energy, eV": {"against pure Al": {"r²SCAN": 0.37, "PBEsol": 0.36, "RPBE": 0.34, "optB86b-vdW": 0.35}, "Cu-rich": {"r²SCAN": 0.12, "PBEsol": 0.1, "RPBE": 0.11, "optB86b-vdW": 0.11}, "Al-rich": {"r²SCAN": 0.37, "PBEsol": 0.36, "RPBE": 0.34, "optB86b-vdW": 0.35}}, "agreement": "r²SCAN, PBEsol, RPBE and optB86b-vdW put its value against pure Al from 0.34 to 0.37 eV, a spread of 8% of r²SCAN's value.", "in r²SCAN": {"guest's nearest atoms' distances, Å": {"Cu": [2.57, 2.57, 2.57, 2.57], "Al": [2.7, 2.81, 2.81, 3.06, 3.06, 3.06, 3.06, 3.17, 3.17, 3.22, 3.22]}, "guest's Bader charge, e": -0.07, "guest's Bader volume, Å³": 15.1, "guest's moment, μB": 0.0, "relaxation volume, Å³": -0.8, "those distances in the perfect crystal, Å": {"Cu": [2.56, 2.56, 2.56, 2.56], "Al": [2.7, 2.85, 2.85, 3.07, 3.07, 3.07, 3.07, 3.19, 3.19, 3.19, 3.19]}, "guest's distance from the site, Å": 0.01, "largest move of a host atom, Å": 0.03, "strain energy of the fixed cell, eV": 0.0, "atoms around the guest (x y z from it, Å)": "Cu -0.98 -2.05 1.20; Cu -0.98 -2.05 -1.20; Cu 2.05 0.98 -1.20; Cu 2.05 0.98 1.20; Al -1.91 1.91 0.00; Al 1.07 -1.07 -2.37; Al 1.07 -1.07 2.38; Al -1.91 0.01 -2.39; Al -0.01 1.91 -2.39; Al -1.91 0.01 2.39; Al -0.01 1.91 2.40; Al 1.08 -2.98 0.00; Al 2.98 -1.08 0.00; Al -3.02 -1.10 0.00; Al 1.10 3.02 0.00"}}}, "compared": {"Cu-rich": {"lowest of these sites": {"r²SCAN": "Al site", "PBEsol": "Al site", "RPBE": "Al site", "optB86b-vdW": "Al site"}, "each route's highest saddle over the guest on its lowest site, eV": {"by Al vacancies": {"r²SCAN": 1.63, "PBEsol": 1.78, "RPBE": 1.56, "optB86b-vdW": 1.65}}}, "Al-rich": {"lowest of these sites": {"r²SCAN": "Cu site", "PBEsol": "Cu site", "RPBE": "Cu site", "optB86b-vdW": "Cu site"}, "each route's highest saddle over the guest on its lowest site, eV": {"by Al vacancies": {"r²SCAN": 2.1, "PBEsol": 2.35, "RPBE": 2.01, "optB86b-vdW": 2.19}}}}, "run_times": ["r²SCAN relaxation of the perfect supercell, in our DFT code (96 atoms): 31 s on 16 vCPUs (AMD EPYC).", "r²SCAN single points at the full cutoff, on the fine mesh with a search for lower electronic states, and on the coarse mesh, in our DFT code, 3 runs (96 atoms): 328 to 622 s each on 16 vCPUs (AMD EPYC, Intel Xeon).", "single points in PBEsol, RPBE, optB86b-vdW, in our DFT code, 3 runs (96 atoms): 53 to 308 s each on 8 vCPUs (AMD EPYC, Intel Xeon).", "relaxations of a reference crystal or molecule in each functional, in our DFT code, 8 runs (1 to 6 atoms): 5 to 119 s each on 8 vCPUs (AMD EPYC).", "a search for single sites' forms with the learned potential PET-MAD-S 1.6, which only proposes structures, 2 runs (96 atoms): 38 to 47 s each on 4 vCPUs (AMD EPYC).", "r²SCAN relaxations of one site, in our DFT code, 2 runs (96 atoms): 20 to 22 s each on 8 vCPUs (AMD EPYC)."]}